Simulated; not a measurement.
{"formula": "Hf4Ga2CN", "space_group": "P-3m1", "property": "Bader charges", "method": {"name": "r²SCAN, with Bader's analysis of the density", "program": "our DFT code", "known_error": "In our tests on over 100 crystals, our DFT code's and VASP's mean charges of an element differed by 0.01 e in the median, and by about 0.3 e at most, in perchlorates, where our DFT code's match a calculation with all the electrons."}, "notes": ["Sites are numbered by element in the order of the structure's list, and are given only where an element's atoms differ by 0.05 e or more.", "A Bader charge is not an oxidation state: in a salt it's usually smaller, and in an alloy it also counts how the atoms share the space.", "Our own script averages the atoms' charges, and gives any maximum of the density on a bond between two like atoms of a non-metal or metalloid to those atoms.", "Electrons between the atoms, as in an electride, count as an atom's unless the density has a maximum there.", "The values leave out spin–orbit coupling."], "structure": {"cell": {"a": 3.251, "c": 13.799}, "sites": [["Hf", "2d", "1/3", "2/3", 0.0908], ["Hf", "2d", "1/3", "2/3", 0.4105], ["Ga", "2d", "1/3", "2/3", 0.7482], ["C", "1a", 0, 0, 0], ["N", "1b", 0, 0, 0.5]], "relaxed_in": "r²SCAN", "starting_structure": "a calculated one from the Open Quantum Materials Database"}, "values": {"mean_charges_e": {"Hf": 1.62, "Ga": -1.11, "C": -2.25, "N": -2.02}, "charges_of_unlike_sites_e": {"Hf1": 1.66, "Hf2": 1.58}, "mean_basin_volumes_Å3": {"Hf": 13.7, "Ga": 22.9, "C": 13.6, "N": 12.1}}, "ground_state": {"method": "r²SCAN", "program": "our DFT code", "energy_above_hull_meV_per_atom": 56, "magnetic_order": "none"}, "run_times": {"this_property": ["Our DFT code, r²SCAN single point with Bader charges (8 atoms, 900 k-points): 30 s on 4 vCPUs (AMD EPYC)."]}}